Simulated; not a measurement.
{"formula": "TiVF6", "space_group": "R-3", "property": "orbital make-up of the electronic states", "method": {"name": "r²SCAN+U (U = 1.4 eV on Ti and 1 eV on V), with Löwdin's projections of the states", "program": "our DFT code", "known_error": "In our tests on eleven compounds of Cr to Ni, VASP's U, which acts on other orbitals than our DFT code's, gave the d states 1 to 9 points more of the valence edge, in one made the lowest empty state another band's, and moved the d states' centre up by up to 0.4 eV and the anion's p down by up to 0.6 in the five where those were compared, while another choice of orbitals often changes a share by 10 to 60% of itself."}, "notes": ["Our DFT code projects the states on free atoms' orbitals, made orthogonal by Löwdin's method, and our own script averages over energy, so counts and shares are approximate.", "A shell's centre is the mean energy of the middle 80% of its filled states, over all its element's atoms, and its marks are the means around their 10% and 90% points. Its count includes its share of the bonds, so a formally empty shell has one too.", "What a shell has below the lowest energy that is counted, as in the 2s bands of N, O and F, is left out, so its count can be short.", "Energies are from the valence-band top, and states are counted down to −12 eV. A shell may have gaps between its marks, so its centre is a mean and needn't be a level. Weight in a distant band can pull a mark far out, and the centre too.", "The U lowers the filled states of the shell that it acts on and raises the empty ones, so these figures depend on its size.", "The shares of the highest filled and the lowest empty state are means over any states that are degenerate with them. Those within 0.3 eV can differ, since a flatter band nearby can outweigh that state.", "The rest of the states lies in shells that aren't named, such as most elements' outer s, or in no orbital, as between the atoms. Most metals' empty p shells aren't projected on, so their neighbours' counts and shares take in part of that weight.", "The remaining notes are on the crystal's structure and ground state.", "In our tests on five chlorides and bromides, the gap in r²SCAN with a U was up to 1.5 eV too narrow. We have tested no fluoride, whose gap may be several eV too narrow.", "r²SCAN+U can choose the wrong magnetic order, or give one to a crystal that really has none."], "structure": {"cell": {"a": 5.308, "c": 13.62}, "sites": [["Ti", "3a", 0, 0, 0], ["V", "3b", 0, 0, 0.5], ["F", "18f", 0.0127, 0.421, 0.7468]], "relaxed_in": "r²SCAN+U (U = 1.4 eV on Ti and 1 eV on V)", "starting_structure": "a calculated one from the Alexandria database"}, "values": {"filled_shells": {"Ti 3d": {"electrons_per_atom": 1.7, "centre_eV": -6.75, "lower_mark_eV": -8.1, "upper_mark_eV": -1.2}, "V 3d": {"electrons_per_atom": 3.2, "centre_eV": -1.08, "lower_mark_eV": -6.9, "upper_mark_eV": 0.0}, "F 2p": {"electrons_per_atom": 5.6, "centre_eV": -6.23, "lower_mark_eV": -7.8, "upper_mark_eV": -5.1}}, "shares_within_0.3_eV_of_the_valence_band_top_percent": {"V 3d": 85, "F 2p": 8, "Ti 3d": 6, "the rest": 1}, "shares_within_0.3_eV_of_the_conduction_band_bottom_percent": {"Ti 3d": 75, "F 2p": 15, "V 3d": 7, "the rest": 3}, "shares_of_the_highest_filled_state_percent": {"V 3d": 90, "F 2p": 9, "the rest": 1}, "shares_of_the_lowest_empty_state_percent": {"Ti 3d": 81, "F 2p": 13, "the rest": 5}, "other_spins_edge_below_the_valence_band_top_eV": 4.87, "other_spins_edge_above_the_conduction_band_bottom_eV": 0.45, "top_and_bottom_have_opposite_spins": false}, "ground_state": {"method": "r²SCAN+U", "program": "our DFT code", "energy_above_hull_meV_per_atom": 0, "magnetic_order": "ferromagnetic"}, "run_times": {"this_property": ["Our DFT code, r²SCAN+U single point with density of states (8 atoms, 7×7×7 k-mesh, 13×13×13 k-mesh for the density of states, spin-polarised): 21 s on 16 vCPUs (AMD EPYC)."]}}